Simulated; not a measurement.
{"formula": "C14H14Cl4O", "space_group": "P-1", "property": "electric field gradients and quadrupole couplings", "method": {"name": "r²SCAN+rVV10", "program": "dft", "known_error": "In our tests on 74 crystals, 83 quadrupole couplings of various elements lay typically 10% from the measured ones, and within 25% four times in five, though small ones can be far off."}, "notes": ["The gradients are for atoms at rest. Vzz is the tensor's principal value of largest size. A coupling is the size of eQVzz/h, for the isotope's tabulated quadrupole moment Q (Stone, IAEA, INDC(NDS)-0833, 2021). A site's number counts its element's sites in the structure's order.", "Our tests had no ²H. Where water or a CH₃, NH₃ or NH₄ group turns, a measured coupling is an average, and can be far smaller.", "The remaining notes are on the crystal's structure and ground state.", "In a crystal of molecules, the gap in r²SCAN+rVV10 was typically 35 to 45% narrower than by G₀W₀ in our tests."], "caution": "Some of these results are doubtful; see the notes after them.", "values": {"sites": {"C1": {"Vzz_1e21_V_per_m2": 5.45, "asymmetry": 0.16}, "C2": {"Vzz_1e21_V_per_m2": 3.85, "asymmetry": 0.34}, "C3": {"Vzz_1e21_V_per_m2": 1.6, "asymmetry": 0.44}, "C4": {"Vzz_1e21_V_per_m2": 3.2, "asymmetry": 0.16}, "C5": {"Vzz_1e21_V_per_m2": -0.92, "asymmetry": 0.59}, "C6": {"Vzz_1e21_V_per_m2": 3.89, "asymmetry": 0.35}, "C7": {"Vzz_1e21_V_per_m2": 1.21, "asymmetry": 0.97}, "C8": {"Vzz_1e21_V_per_m2": 4.11, "asymmetry": 0.36}, "C9": {"Vzz_1e21_V_per_m2": 1.11, "asymmetry": 0.86}, "C10": {"Vzz_1e21_V_per_m2": -0.74, "asymmetry": 0.89}, "C11": {"Vzz_1e21_V_per_m2": -0.93, "asymmetry": 0.67}, "C12": {"Vzz_1e21_V_per_m2": -1.24, "asymmetry": 0.91}, "C13": {"Vzz_1e21_V_per_m2": -1.12, "asymmetry": 0.88}, "C14": {"Vzz_1e21_V_per_m2": -1.1, "asymmetry": 0.88}, "H1": {"Vzz_1e21_V_per_m2": 2.72, "asymmetry": 0.02, "isotope": "2H", "quadrupole_coupling_size_MHz": 0.188, "highest_NQR_line_MHz": 0.142}, "H2": {"Vzz_1e21_V_per_m2": 2.66, "asymmetry": 0.07, "isotope": "2H", "quadrupole_coupling_size_MHz": 0.184, "highest_NQR_line_MHz": 0.141}, "H3": {"Vzz_1e21_V_per_m2": 2.59, "asymmetry": 0.02, "isotope": "2H", "quadrupole_coupling_size_MHz": 0.179, "highest_NQR_line_MHz": 0.135}, "H4": {"Vzz_1e21_V_per_m2": 2.71, "asymmetry": 0.01, "isotope": "2H", "quadrupole_coupling_size_MHz": 0.187, "highest_NQR_line_MHz": 0.141}, "H5": {"Vzz_1e21_V_per_m2": 2.72, "asymmetry": 0.02, "isotope": "2H", "quadrupole_coupling_size_MHz": 0.188, "highest_NQR_line_MHz": 0.142}, "H6": {"Vzz_1e21_V_per_m2": 2.72, "asymmetry": 0.01, "isotope": "2H", "quadrupole_coupling_size_MHz": 0.188, "highest_NQR_line_MHz": 0.142}, "H7": {"Vzz_1e21_V_per_m2": 2.75, "asymmetry": 0.03, "isotope": "2H", "quadrupole_coupling_size_MHz": 0.19, "highest_NQR_line_MHz": 0.144}, "H8": {"Vzz_1e21_V_per_m2": 2.81, "asymmetry": 0.03, "isotope": "2H", "quadrupole_coupling_size_MHz": 0.194, "highest_NQR_line_MHz": 0.147}, "H9": {"Vzz_1e21_V_per_m2": 2.75, "asymmetry": 0.02, "isotope": "2H", "quadrupole_coupling_size_MHz": 0.19, "highest_NQR_line_MHz": 0.143}, "H10": {"Vzz_1e21_V_per_m2": 2.74, "asymmetry": 0.02, "isotope": "2H", "quadrupole_coupling_size_MHz": 0.189, "highest_NQR_line_MHz": 0.143}, "H11": {"Vzz_1e21_V_per_m2": 2.77, "asymmetry": 0.03, "isotope": "2H", "quadrupole_coupling_size_MHz": 0.191, "highest_NQR_line_MHz": 0.145}, "H12": {"Vzz_1e21_V_per_m2": 2.72, "asymmetry": 0.02, "isotope": "2H", "quadrupole_coupling_size_MHz": 0.188, "highest_NQR_line_MHz": 0.142}, "H13": {"Vzz_1e21_V_per_m2": 2.72, "asymmetry": 0.03, "isotope": "2H", "quadrupole_coupling_size_MHz": 0.188, "highest_NQR_line_MHz": 0.142}, "H14": {"Vzz_1e21_V_per_m2": 2.69, "asymmetry": 0.02, "isotope": "2H", "quadrupole_coupling_size_MHz": 0.186, "highest_NQR_line_MHz": 0.14}, "O": {"Vzz_1e21_V_per_m2": -18.0, "asymmetry": 0.33, "isotope": "17O", "quadrupole_coupling_size_MHz": 11.2, "highest_NQR_line_MHz": 3.28}, "Cl1": {"Vzz_1e21_V_per_m2": 37.2, "asymmetry": 0.01, "Vzz_axis": "towards a neighbouring C", "isotope": "35Cl", "quadrupole_coupling_size_MHz": 73.4, "highest_NQR_line_MHz": 36.7}, "Cl2": {"Vzz_1e21_V_per_m2": 37.1, "asymmetry": 0.04, "Vzz_axis": "towards a neighbouring C", "isotope": "35Cl", "quadrupole_coupling_size_MHz": 73.4, "highest_NQR_line_MHz": 36.7}, "Cl3": {"Vzz_1e21_V_per_m2": 35.4, "asymmetry": 0.03, "Vzz_axis": "towards a neighbouring C", "isotope": "35Cl", "quadrupole_coupling_size_MHz": 69.9, "highest_NQR_line_MHz": 34.9}, "Cl4": {"Vzz_1e21_V_per_m2": 35.2, "asymmetry": 0.0, "Vzz_axis": "towards a neighbouring C", "isotope": "35Cl", "quadrupole_coupling_size_MHz": 69.6, "highest_NQR_line_MHz": 34.8}}}, "structure": {"cell": {"a": 6.428, "b": 8.648, "c": 11.657, "alpha": 89.19, "beta": 85.07, "gamma": 89.35}, "sites": [["C", "2i", 0.0166, 0.4829, 0.1987], ["C", "2i", 0.0463, 0.1779, 0.2287], ["C", "2i", 0.0588, 0.4477, 0.3223], ["C", "2i", 0.0768, 0.2658, 0.3424], ["C", "2i", 0.2152, 0.4698, 0.1203], ["C", "2i", 0.2589, 0.1786, 0.1569], ["C", "2i", 0.282, 0.5098, 0.3344], ["C", "2i", 0.3092, 0.2375, 0.3676], ["C", "2i", 0.3251, 0.6254, 0.134], ["C", "2i", 0.3314, 0.6563, 0.2635], ["C", "2i", 0.3556, 0.3398, 0.1636], ["C", "2i", 0.3947, 0.0778, 0.3361], ["C", "2i", 0.407, 0.0605, 0.2047], ["C", "2i", 0.408, 0.3684, 0.2921], ["H", "2i", 0.0636, 0.5021, 0.6188], ["H", "2i", 0.0733, 0.7641, 0.8174], ["H", "2i", 0.1823, 0.4521, 0.0312], ["H", "2i", 0.2179, 0.7458, 0.292], ["H", "2i", 0.2428, 0.718, 0.0911], ["H", "2i", 0.3033, 0.5308, 0.4245], ["H", "2i", 0.294, -0.0094, 0.3798], ["H", "2i", 0.3668, 0.9441, 0.1811], ["H", "2i", 0.4242, 0.6225, 0.702], ["H", "2i", 0.4357, 0.9171, 0.8347], ["H", "2i", 0.4853, 0.6975, 0.2808], ["H", "2i", 0.4833, 0.6167, 0.0919], ["H", "2i", 0.4511, 0.936, 0.6327], ["H", "2i", 0.5018, 0.3389, 0.1083], ["O", "2i", 0.1516, 0.4742, 0.831], ["Cl", "2i", 0.0495, 0.0155, 0.751], ["Cl", "2i", 0.1122, 0.7926, 0.5456], ["Cl", "2i", 0.2203, 0.1346, 0.0096], ["Cl", "2i", 0.3447, 0.2669, 0.5178]], "relaxed_in": "r²SCAN+rVV10", "starting_structure": "a measured one from the Crystallography Open Database"}, "ground_state": {"method": "r²SCAN+rVV10", "program": "dft", "energy_above_hull_meV_per_atom": 161, "magnetic_order": "none"}, "notes_on_the_results": {"notes": ["By Löwdin's projections, Cl1's p orbital along the axis of Vzz holds 1.27 electrons, and the two across it 1.95 each on average; Cl2's p orbital along the axis of Vzz holds 1.26 electrons, and the two across it 1.95 each on average; Cl3's p orbital along the axis of Vzz holds 1.29 electrons, and the two across it 1.96 each on average. These counts move charge from anions to cations, so they compare only between sites with like neighbours, and to about 0.03 electron. In our tests such counts followed large changes of a gradient, but not always those of about 10%.", "Where the asymmetry is near 1, Vzz's sign and axis say little."]}, "run_times": {"this_property": ["r²SCAN+rVV10 single point with electric field gradients (66 atoms, 72 k-points): 36 s on 16 vCPUs (Intel Xeon).", "r²SCAN+rVV10 single point (66 atoms, 72 k-points): 32 s on 16 vCPUs (AMD EPYC).", "Together these used 18 vCPU-minutes."]}}